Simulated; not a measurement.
{"formula": "CaNiSn2", "space_group": "P2_1/m", "property": "optical response and colour of a metal", "method": {"name": "r²SCAN", "program": "dft", "known_error": "In our tests on 21 metals, its reflectance near 633 nm missed the measured one by 4 percentage points in the median, but by 19 to 28 in copper, TiN and AuAl₂, and in an earlier test by 38 in VN."}, "notes": ["The spectrum is that of independent particles, without local fields or spin–orbit coupling. The free electrons' damping isn't calculated, but taken as 0.1 eV. The transitions between bands are smeared by 0.1 eV, and their lifetimes, which would smooth peaks and dips, are left out.", "A reflectance is a flat surface's at normal incidence, and the colour is that of its mirror reflection in daylight. They and ε are means over polarisations. The film is free-standing and has that mean ε, and the sunlight is AM1.5G. The sphere is far smaller than the wavelength, and a value for a range is a mean over photon energy. The dip is the lowest clear local minimum from 390 to 750 nm, and its place is only rough.", "The lowest plasmon is taken as the first energy at which ε₁ rises through zero with an ε₂ under 2, or under 5 if that zero is sharp. The strongest peak of energy loss can lie far higher. Over 8 eV ε₁ often grazes zero, so the plasmon can be many eV wide, and another zero could have counted. Its energy hasn't been tested against measurement."], "structure": {"cell": {"a": 4.441, "b": 4.426, "c": 9.584, "beta": 103.27}, "sites": [["Ca", "2e", 0.1126, 0.25, 0.2226], ["Ni", "2e", 0.3204, 0.25, 0.6418], ["Sn", "2e", 0.4505, 0.25, 0.9064], ["Sn", "2e", 0.7493, 0.25, 0.4984]], "relaxed_in": "r²SCAN", "starting_structure": "a calculated one from the Alexandria database"}, "values": {"unscreened_plasma_energy_of_free_electrons_eV": 4.66, "least_unscreened_plasma_energy_over_polarisations_eV": 4.34, "polarisation_of_plasmon_and_onset": "in the direction in which the crystal conducts best", "lowest_plasmon_eV": 13.6, "interband_onset_eV": null, "reflectance_percent": {"450 nm": 43, "550 nm": 42, "633 nm": 46, "650 nm": 46}, "permittivity_at_633_nm": {"ε1": 0.94, "ε2": 13}, "dip_in_reflectance": {"wavelength_nm": 520, "reflectance_percent": 42}, "interband_ε2": {"0.5 eV": 35, "0.75 eV": 28, "1 eV": 19, "1.25 eV": 16, "1.5 eV": 13, "2 eV": 13, "3 eV": 13, "5 eV": 7.3}, "colour_CIELAB": {"L*": 72, "a*": 3, "b*": 0, "C*": 3}, "sunlight_absorbed_by_an_opaque_piece_percent": 46, "daylight_through_a_10_nm_film_percent": 34, "width_of_hyperbolic_range_eV": 0.0, "absorption_of_a_small_sphere_in_water_um2_per_um3": {"400 to 700 nm": 17, "700 to 1350 nm": 8.8}, "mean_interband_ε2_from_800_to_2500_nm": 22}, "ground_state": {"method": "r²SCAN", "program": "dft", "energy_above_hull_meV_per_atom": 10, "magnetic_order": "none"}, "notes_on_the_results": {"notes": ["The free electrons' plasma energy is 4.66 eV (4.9 along b, 4.7 along a and 4.3 perpendicular to the ab plane). The plasmon is given for light polarised in the direction in which the crystal conducts best. That polarisation's ε₁ first rises through zero at 1.65 eV, but with an ε₂ of 14 that is too damped to count as a plasmon. The lowest zero that is sharp, or has little loss, is the plasmon at 13.60 eV.", "For light polarised in the direction in which the crystal conducts best, the ε₂ of the transitions between bands is already over 1 at 0.3 eV, the lowest energy that is looked at, so no onset is given. A clear window, in which it stays under 1 just above the plasmon, is looked for only where the plasmon lies under 5 eV.", "At 633 nm, depending on the polarisation, the reflectance runs from 45 to 47%, a contrast of 2 points.", "The absorption of a small sphere of it in water has no strong, clear peak between 0.5 and 5 eV, but rises to 71 μm² per μm³ by 5 eV. The sphere's plasmon needs ε₁ near −3.5 and a small ε₂.", "From 3.07 eV to 4.13 eV, ε₁ is negative for one polarisation and positive for another, and that is the widest of several such stretches. But to count as hyperbolic it has to be larger in size than ε₂ in both, and no such range is 0.05 eV wide. Within that stretch it comes nearest at 3.49 eV, where ε is −4.7 + 15i perpendicular to the ab plane and 3.5 + 12i along a.", "The remaining notes are on the crystal's structure and ground state.", "The crystal's structure is within 0.1 Å of space group Cmcm."]}, "run_times": {"this_property": ["r²SCAN single point with independent-particle optics (8 atoms, 352 k-points, 176-point k-mesh for the optics, 130 bands, k·p interpolation between the k-points): 3.9 min on 4 vCPUs (Intel Xeon)."]}}